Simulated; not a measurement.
{"formula": "Ba3Gd2O7", "space_group": "I4/mmm", "property": "Mössbauer parameters", "of": {"nucleus": "155Gd"}, "method": {"name": "r²SCAN", "program": "dft", "known_error": "In our tests its isomer shifts missed 17 measured ones by 0.02 mm/s on average, of a range of 0.7."}, "notes": ["The parameters are for atoms at rest. Velocities are for the γ ray of 86.5 keV. The coupling is eQVzz, for the ground level's tabulated quadrupole moment Q of +1270 mb (Stone, IAEA, INDC(NDS)-0833, 2021).", "The isomer shift is against a source in SmPd₃, from the density at the nucleus by a straight line that is fitted to the measured shifts of 17 sites. Thirteen of those sites are in closely related silicides, and none is in an oxide. In our tests on three metals, Vzz was 0.4 to 1.6 times the measured one.", "Spin–orbit coupling is left out, which can move the gradients at and beside Gd. In our tests it moved some heavy elements' by next to nothing, and Bi's in Bi₂Se₃ by over half.", "The gradients are those of the magnetic state, whose order, uneven filling of the orbitals or slight distortion can give a site a gradient or an asymmetry that the structure's symmetry forbids.", "The remaining notes are on the crystal's structure and ground state.", "Without a U, r²SCAN can turn an insulating oxide or halide with moments into a metal.", "r²SCAN can give a metal moments that are too large, or that the real one lacks, and can choose the wrong order."], "caution": "Some of these results are doubtful; see the notes after them.", "structure": {"cell": {"a": 4.403, "c": 22.027}, "sites": [["Ba", "2a", 0, 0, 0], ["Ba", "4e", 0, 0, 0.1847], ["Gd", "4e", 0, 0, 0.4002], ["O", "2b", 0, 0, 0.5], ["O", "4e", 0, 0, 0.2999], ["O", "8g", 0, 0.5, 0.0982]], "relaxed_in": "r²SCAN", "starting_structure": "a calculated one from the Alexandria database"}, "values": {"sites": {"Gd": {"isomer_shift_mm_per_s": 0.03, "quadrupole_coupling_mm_per_s": 3.35, "Vzz_1e21_V_per_m2": 7.6, "asymmetry": 0, "Vzz_axis": "along c (towards a neighbouring O)"}}}, "ground_state": {"method": "r²SCAN", "program": "dft", "energy_above_hull_meV_per_atom": 100, "magnetic_order": "ferromagnetic", "kind_of_order_is_decided_in_this_method": false}, "notes_on_the_results": {"notes": ["At Gd, a coarser mesh of k-points changes the quadrupole coupling by 0.19 mm/s.", "No hyperfine field is given, since in our tests at Eu and Gd its contact part was 3 to 8 times the whole measured field.", "The remaining notes are on the crystal's structure and ground state.", "The magnetic order is undecided, since the lowest states are too close to rank with confidence."]}, "run_times": {"this_property": ["r²SCAN single point with electric field gradients, 2 runs (12 atoms, spin-polarised): 28 s (800 k-points) and 29 s (512 k-points) on 16 vCPUs (AMD EPYC)."]}}